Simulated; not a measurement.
{"formula": "GaBO3", "space_group": "R-3c", "property": "relaxed structure and ground state", "method": {"name": "rVV10", "program": "VASP 6.6.1", "in_general": "The crystal is relaxed with density functional theory in VASP, a plane-wave PAW code, using rVV10, a nonlocal van der Waals functional, with spin. DFT starts from a learned potential's guess (PET-MAD or PET-OMat) where that lies near the starting structure, and from the starting structure too where the guess goes far. A few collinear magnetic orders are tried wherever a moment survives, and the relaxation keeps the starting symmetry unless such an order lowers it. All this is at 0 K, for perfectly ordered crystals, without zero-point energy, spin–orbit coupling or a Hubbard U. VASP gives the energies, forces and stresses, and our own optimiser moves the atoms and the cell, with the stress corrected for the finite cutoff."}, "structure": {"cell": {"a": 4.645, "c": 14.434}, "sites": [["Ga", "6b", 0, 0, 0], ["B", "6a", 0, 0, 0.25], ["O", "18e", 0.2984, 0, 0.25]], "relaxed_in": "rVV10", "starting_structure": "a measured one from the Crystallography Open Database", "before_relaxation": {"space_group": "R-3c", "cell": {"a": 4.566, "c": 14.176}, "sites": [["Ga", "6b", 0, 0, 0], ["B", "6a", 0, 0, 0.25], ["O", "18e", 0.302, 0, 0.25]]}}, "values": {"volume_Å3_per_atom": 8.99, "density_g_per_cm3": 4.75, "formation_energy_eV_per_atom": -2.25, "band_gap_eV": 3.58, "least_direct_gap_eV": 3.58, "magnetic_order": "none"}, "measured": ["Measured at 100 K: a = 4.566 Å and c = 14.176 Å (Wang et al., Crystals, 2015; COD 1520321). The relaxed volume is 5.4% larger. In the measured cell, the relaxed fractional coordinates put every atom within 0.02 Å of its measured place."], "notes_on_the_results": {"notes": ["Relaxed GaBO₃: space group R-3c, 10 atoms in the primitive cell, 8.99 Å³ per atom, 4.75 g/cm³", "Neighbours: Ga has 6 O at 2.03 Å [GaO₆ octahedron]. B has 3 O at 1.39 Å. O has 1 B at 1.39 Å and 2 Ga at 2.03 Å. The shortest Ga–Ga distance is 3.60 Å.", "Formation energy: −2.250 eV per atom, from α-Ga (space group Cmce), α-rhombohedral B (space group R-3m) and O₂ molecules.", "Magnetism: no moments survive from a start with parallel spins.", "Band gap (rVV10): 3.58 eV, direct, at Γ."]}, "run_times": {"this_calculation": ["VASP, rVV10 single point, 2 runs (10 atoms): 34 s (245 k-points) and 42 s (4×4×4 k-mesh, spin-polarised, light settings) on 16 vCPUs.", "The learned potential PET-OMat, finite-difference Hessian to precondition DFT's relaxation (10 atoms): 9 s on 4 vCPUs (Intel Xeon).", "VASP, rVV10 relaxation (10 atoms, 4×4×4 k-mesh, 3 steps): 65 s on 16 vCPUs (AMD EPYC).", "VASP, rVV10 single point with band energies (10 atoms, 100 k-points, bands at 104 k-points): 37 s on 16 vCPUs (Intel Xeon).", "Together these used 48 vCPU-minutes."]}}